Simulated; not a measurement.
{"formula": "TlHg2PdF8", "space_group": "P-1", "property": "refractive index and optical absorption", "method": {"name": "r²SCAN by independent particles, moved to HSE06's gap, without excitons, local fields, phonons or spin–orbit coupling", "program": "dft", "known_error": "We have no test on magnets, and in our tests on 54 other crystals with direct gaps over 1.2 eV, it missed the refractive index measured below the gap by 3% on average."}, "notes": ["In a magnet one shift for all transitions is crude, and those within an ion's own shell, which colour many such crystals, are missing. With Tl, spin–orbit coupling could lower the edge by anything from almost nothing to about 1.2 eV, and no value from this spectrum is corrected for that. If p, d or f levels of Tl and Hg form a band edge, spin–orbit coupling mixes them, which can brighten a weak or forbidden transition, though not one that parity forbids, and can shrink the spread between polarisations.", "Spin–orbit coupling, which is left out, may change the gap and this spectrum.", "The onsets share the error of HSE06's gap. In our one test on a magnet of a 4d or 5d metal HSE06's gap was about 2 eV wider than the measured one, and in 44 magnetic insulators of 3d metals it missed by 0.7 eV on average.", "The remaining notes are on the crystal's structure and ground state.", "r²SCAN can choose the wrong magnetic order, or give one to a crystal that really has none."], "caution": "The crystal's structure or ground state is in some doubt; see the notes after the results.", "structure": {"cell": {"a": 4.676, "b": 5.429, "c": 7.68, "alpha": 94.61, "beta": 88.06, "gamma": 94.68}, "sites": [["Tl", "1a", 0, 0, 0], ["Hg", "2i", 0.4652, 0.4843, 0.7373], ["Pd", "1b", 0, 0, 0.5], ["F", "2i", 0.0905, 0.7641, 0.3003], ["F", "2i", 0.0666, 0.7628, 0.6699], ["F", "2i", 0.41, 0.2373, 0.5189], ["F", "2i", 0.5121, 0.2693, 0.048]], "relaxed_in": "r²SCAN", "starting_structure": "a calculated one from the Alexandria database"}, "values": {"refractive_index_at_long_wavelengths": 1.84, "electronic_permittivity": 3.4, "refractive_index_at_589_nm": 1.92, "refractive_index_at_589_nm_by_polarisation": {"at 16° from a": 1.85, "at 38° from c": 1.91, "at 41° from b": 2.0}, "birefringence_at_long_wavelengths": 0.143, "birefringence_at_589_nm": 0.149, "abbe_number": null, "onset_of_direct_absorption_at_1_per_μm_eV": 2.5, "onset_above_band_gap_eV": 0.22, "onset_of_direct_absorption_at_10_per_μm_eV": 4.0, "direct_absorption_at_589_nm_per_μm": 0, "efficiency_of_an_ideal_solar_cell_0.5_μm_thick_by_direct_absorption_percent": 10.5}, "ground_state": {"method": "r²SCAN", "program": "dft", "energy_above_hull_meV_per_atom": 73, "magnetic_order": "antiferromagnetic"}, "notes_on_the_results": {"notes": ["Every transition is moved up by 1.09 eV, which makes the least direct gap 2.40 eV, as in HSE06. The band gap in HSE06 is 2.28 eV, and without phonons nothing is absorbed between the two.", "The transition across r²SCAN's least direct gap is forbidden or nearly so: its Kane energy 2|p|²/m is under 0.01 eV. No transition at that point up to 3.0 eV higher has a mean Kane energy of 1 eV.", "Some polarisation reaches 1 per μm at 2.46 eV, and at 2.65 eV all of them do, a spread of 0.19 eV. The first polarisation lies at 11° from a and the last at 19° from b, 78° apart.", "Up to 9 eV, the mean ε₂, smoothed by 0.1 eV, has 5 peaks, of which the lowest in energy and the most prominent are 0.46 at 2.8 eV, 1.9 at 4.3 eV, 2.3 at 5.1 eV and 3.4 at 6.7 eV.", "The mean index rises by 0.1126 from 656 to 486 nm, for an Abbe number of 8.2, which doesn't count, since the crystal absorbs at or near those wavelengths.", "Sunlight (AM1.5G) offers 9.2 mA/cm² above the band gap of 2.28 eV, of which a film 500 nm thick on a mirror, with no reflection at its front, absorbs 5.8 by direct transitions. With only the radiative loss of a perfect absorber with that gap, a film's efficiency would be 10.5%.", "The remaining notes are on the crystal's structure and ground state.", "Without a U, the gap in r²SCAN of a compound with moments on an open d shell can be several times too narrow."]}, "run_times": {"this_property": ["HSE06 single point with band energies (24 atoms, 20 k-points, bands at 7 k-points, spin-polarised): 44 s on 16 vCPUs (Intel Xeon).", "r²SCAN single point with independent-particle optics (24 atoms, 96 k-points, 48-point k-mesh for the optics, 217 bands, k·p interpolation between the k-points, spin-polarised): 2.3 min on 16 vCPUs (Intel Xeon).", "r²SCAN single point with independent-particle optics (24 atoms, 96 k-points, 1 k-point for the optics, 42 empty bands, spin-polarised): 28 s on 16 vCPUs (AMD EPYC).", "Together these used 56 vCPU-minutes."]}}